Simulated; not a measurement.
{"formula": "Ni2Pd6Ag", "space_group": "P-6m2", "property": "magnetocrystalline anisotropy and orbital moments", "method": {"name": "r²SCAN with spin–orbit coupling, in the projected form, by second variation, summed by tetrahedra", "program": "dft", "known_error": "On 20 ferromagnetic metals in our tests, given their measured structures and orders, it had the measured easy direction for 16 and the anisotropy constant within a factor of two for 10, but another order can reverse its sign. r²SCAN has no unique form for spins that can tilt. On 60 random magnets with small cells, in the DFT code but with smearing, older PAW data and coarser k-meshes, the spin–orbit part in its multicollinear form, which we trust less, differed from the projected form's by a median of 21%, and had the other sign for 6. In the projected form, second variation came within 10% of self-consistent runs for 56 of the 58 of those that had both."}, "notes": ["The anisotropy is for 0 K, and includes the dipolar energy. We haven't tested the orbital moments against measurements.", "An element's sites are numbered as they come in the structure.", "The remaining notes are on the crystal's structure and ground state.", "r²SCAN can give a metal moments that are too large, or that the real one lacks, and can choose the wrong order."], "structure": {"cell": {"a": 2.75, "c": 20.127}, "sites": [["Ni", "2g", 0, 0, 0.3348], ["Pd", "2g", 0, 0, 0.1178], ["Pd", "2h", "1/3", "2/3", 0.2332], ["Pd", "2h", "1/3", "2/3", 0.4342], ["Ag", "1c", "1/3", "2/3", 0]], "relaxed_in": "r²SCAN", "starting_structure": "a calculated one from the Alexandria database"}, "values": {"anisotropy_constant_MJ_per_m3": -0.23, "anisotropy_energy_meV_per_magnetic_atom": -0.093, "easy_plane_at_right_angles_to": "c", "direction_is_clear_of_the_k_point_error": true, "orbital_moments_μB": {"spins along c": {"Ni": 0.063, "Pd1": 0.011, "Pd2": 0.03, "Pd3": 0.017}, "spins along a": {"Ni": 0.072, "Pd1": 0.01, "Pd2": 0.024, "Pd3": 0.024}}}, "ground_state": {"method": "r²SCAN", "program": "dft", "energy_above_hull_meV_per_atom": 83, "magnetic_order": "antiferromagnetic"}, "notes_on_the_results": {"notes": ["In the calculated order, spins are parallel out to 5.50 Å, and opposed in all of the Ni–Ni pairs at 6.65 Å and in all at 7.19 Å. The real crystal's pattern can be another.", "Spin–orbit coupling is added to the collinear state by second variation. In r²SCAN the spin moments within atomic spheres are Ni ±1.19, Pd1 ±0.08, Pd2 ±0.20, Pd3 ±0.20 μB.", "The spins lie in the plane at right angles to c. Along c they cost 0.093 meV per magnetic atom more, so K = −0.227 MJ/m³, to within about 0.027 from the k-points and how they are summed.", "In meV per magnetic atom, the energy along a less that along c is made of −0.052 from spin–orbit coupling in second variation with smearing, −0.012 from removing the smearing and −0.030 from the dipolar fields between the atoms (without a sample's shape). Half the change in each element's spin–orbit energy is Ni −0.019, Pd −0.039, Ag +0.002. That splits what two elements cause together equally between them, and would add up to the first part if second order were exact.", "Orbital moments are means over a site's atoms, projected on orthogonalised (Löwdin) atomic orbitals, in second variation, and positive where parallel to the atom's spin.", "The dipolar part is summed over the spin density of the run without spin–orbit coupling. It leaves out each atom's field on itself, taking an atom to be all the points that lie nearest to it. With touching spheres as the atoms, it would be −0.029 meV per magnetic atom, in place of −0.030.", "In its projected form, r²SCAN sees the spin density only along the direction that is being tested, so a tilt of the spins away from that direction has no exchange field.", "The finest k-mesh has 1,568 points. The directions' energies are summed on it by tetrahedra, which have no smearing but converge more slowly with the k-mesh. The density, the spin and orbital moments and the elements' shares have a Gaussian smearing of 0.1 eV. The PAW data and the cutoff, of 528 eV, are the defaults of the DFT code."]}, "run_times": {"this_property": ["r²SCAN single point (18 atoms, 196 k-points, spin-polarised): 36 s on 8 vCPUs (Intel Xeon).", "NumPy and SciPy, dipolar sum over the spin density: 6 s on 8 vCPUs (Intel Xeon).", "r²SCAN single point with force-theorem magnetic anisotropy, continued from the converged state, 2 runs (18 atoms, 196 k-points, spin-polarised): 1.8 min and 7.5 min (1,568-point k-mesh for the non-self-consistent bands) on 8 vCPUs (Intel Xeon).", "Together these used 80 vCPU-minutes."]}}